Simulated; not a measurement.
{"formula": "GaP", "space_group": "F-43m", "property": "relaxed structure and ground state", "method": {"name": "r²SCAN-L", "program": "VASP 6.6.1", "in_general": "The crystal is relaxed with density functional theory in VASP, a plane-wave PAW code, using r²SCAN-L, a meta-GGA functional that takes the density's Laplacian in place of the orbitals' kinetic energy, with spin. DFT starts from a learned potential's guess (PET-MAD or PET-OMat) where that lies near the starting structure, and from the starting structure too where the guess goes far. A few collinear magnetic orders are tried wherever a moment survives, and the relaxation keeps the starting symmetry unless such an order lowers it. All this is at 0 K, for perfectly ordered crystals, without zero-point energy, spin–orbit coupling, a Hubbard U or long-range dispersion forces. VASP gives the energies, forces and stresses, and our own optimiser moves the atoms and the cell, with the stress corrected for the finite cutoff. With moments it converges badly in VASP at these settings. In our tests on 16 small magnets a tenth of its runs failed, and only four crystals had a result after four or more hours on 16 CPUs. Four elements that it doesn't take here converged in it to energies that seem too low by over 0.1 eV per atom, and a compound could do the same.", "caveats": ["In our tests this functional took one or more elements, which it isn't run on, to energies that seem too low by over 0.1 eV per atom. A compound could do the same."]}, "structure": {"cell": {"a": 5.458}, "sites": [["Ga", "4a", 0, 0, 0], ["P", "4c", 0.25, 0.25, 0.25]], "relaxed_in": "r²SCAN-L", "starting_structure": "a measured one from the Crystallography Open Database", "before_relaxation": {"space_group": "F-43m", "cell": {"a": 5.45}, "sites": [["Ga", "4a", 0, 0, 0], ["P", "4c", 0.25, 0.25, 0.25]]}}, "values": {"volume_Å3_per_atom": 20.33, "density_g_per_cm3": 4.11, "formation_energy_eV_per_atom": -0.492, "band_gap_eV": 1.82, "least_direct_gap_eV": 2.0, "magnetic_order": "none"}, "measured": ["Measured at an unlisted temperature: a = 5.450 Å (Wyckoff, Crystal Structures, volume 1, 1963; COD 9008846). The relaxed volume is 0.4% larger."], "notes_on_the_results": {"notes": ["Relaxed GaP: space group F-43m, 2 atoms in the primitive cell, 20.33 Å³ per atom, 4.11 g/cm³", "Neighbours: Ga has 4 P at 2.36 Å [GaP₄ tetrahedron]. P has 4 Ga at 2.36 Å. The shortest Ga–Ga distance is 3.86 Å.", "Formation energy: −0.492 eV per atom, from α-Ga (space group Cmce) and black P (space group Cmce; measured enthalpies usually start from red P or else from white P, which lies higher).", "Magnetism: no moments survive from a start with parallel spins.", "Band gap (r²SCAN-L): 1.82 eV, indirect, from Γ to a point near k = (0.85, 0, 0). The least direct gap is 2.00 eV, at Γ. Here k is in the reciprocal axes of the conventional cell."]}, "run_times": {"this_calculation": ["VASP, r²SCAN-L single point, 2 runs (2 atoms): 30 s (5×5×5 k-mesh, spin-polarised, light settings) and 48 s (8×8×8 k-mesh) on 4 vCPUs (AMD EPYC).", "The learned potential PET-OMat, finite-difference Hessian to precondition DFT's relaxation (2 atoms): 13 s on 4 vCPUs (AMD EPYC).", "VASP, r²SCAN-L relaxation (2 atoms, 5×5×5 k-mesh, 3 steps): 66 s on 4 vCPUs (AMD EPYC).", "VASP, r²SCAN-L single point with band energies (2 atoms, 6×6×6 k-mesh, bands at 88 k-points): 82 s on 4 vCPUs (AMD EPYC).", "Together these used 16 vCPU-minutes."]}}